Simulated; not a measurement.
{"formula": "BiCdSe2Br", "space_group": "C2/m", "property": "orbital make-up of the electronic states", "method": {"name": "r²SCAN+rVV10, with Löwdin's projections of the states", "program": "our DFT code", "known_error": "In our tests on 61 crystals, our DFT code and VASP agreed within 0.05 eV on a centre and 1 point on a share nine times in ten, but another choice of orbitals often changes a share by 10 to 60% of itself, and typically moves a centre by 0.1 eV, or by 0.3 for an early metal's d and 0.7 for a metal's p."}, "notes": ["Our DFT code projects the states on free atoms' orbitals, made orthogonal by Löwdin's method, and our own script averages over energy, so counts and shares are approximate.", "A shell's centre is the mean energy of the middle 80% of its filled states, over all its element's atoms, and its marks are the means around their 10% and 90% points. Its count includes its share of the bonds, so a formally empty shell has one too.", "In our tests against measurement (in arXiv:1505.05245 and arXiv:2007.11150), r²SCAN put the d states of Zn and Cd 1.6 to 3.2 eV too high.", "Energies are from the valence-band top, and states are counted down to −17 eV. A shell may have gaps between its marks, so its centre is a mean and needn't be a level. Weight in a distant band can pull a mark far out, and the centre too.", "The shares of the highest filled and the lowest empty state are means over any states that are degenerate with them. Those within 0.3 eV can differ, since a flatter band nearby can outweigh that state.", "The rest of the states lies in shells that aren't named, such as most elements' outer s, or in no orbital, as between the atoms. Most metals' empty p shells aren't projected on, so their neighbours' counts and shares take in part of that weight.", "These states are calculated without spin–orbit coupling, which would split Bi 6p, Br 4p and Se 4p.", "The remaining notes are on the crystal's structure and ground state.", "Without spin–orbit coupling, the gap in r²SCAN+rVV10 of a compound of Pb, Bi or Po can be far wider than the real one, as it is in PbTe and Bi₂Te₃.", "With spin–orbit coupling a gap in r²SCAN+rVV10 is usually too narrow, so it needn't be nearer the real one than the gap without."], "values": {"filled_shells": {"Bi 6s": {"electrons_per_atom": 1.9, "centre_eV": -10.15, "lower_mark_eV": -13.5, "upper_mark_eV": -4.4}, "Bi 6p": {"electrons_per_atom": 2.3, "centre_eV": null, "lower_mark_eV": null, "upper_mark_eV": -1.4}, "Cd 4d": {"electrons_per_atom": 10.0, "centre_eV": -7.95, "lower_mark_eV": -8.1, "upper_mark_eV": -7.8}, "Se 4p": {"electrons_per_atom": 4.7, "centre_eV": -2.12, "lower_mark_eV": -4.9, "upper_mark_eV": -0.5}, "Br 4p": {"electrons_per_atom": 5.6, "centre_eV": -2.14, "lower_mark_eV": -3.9, "upper_mark_eV": -1.0}}, "shares_within_0.3_eV_of_the_valence_band_top_percent": {"Se 4p": 85, "Br 4p": 6, "Cd 4d": 3, "Bi 6s": 3, "Bi 6p": 1, "the rest": 2}, "shares_within_0.3_eV_of_the_conduction_band_bottom_percent": {"Bi 6p": 56, "Se 4p": 13, "Br 4p": 5, "Bi 6s": 1, "the rest": 25}, "shares_of_the_highest_filled_state_percent": {"Se 4p": 81, "Br 4p": 9, "Cd 4d": 4, "Bi 6s": 2, "Bi 6p": 1, "the rest": 3}, "shares_of_the_lowest_empty_state_percent": {"Bi 6p": 60, "Br 4p": 7, "Se 4p": 6, "Bi 6s": 1, "the rest": 26}}, "structure": {"cell": {"a": 13.326, "b": 4.122, "c": 9.916, "beta": 90.33}, "sites": [["Bi", "4i", 0.2773, 0, 0.3013], ["Cd", "2a", 0, 0, 0], ["Cd", "2c", 0, 0, 0.5], ["Se", "4i", 0.082, 0, 0.7495], ["Se", "4i", 0.3579, 0, 0.556], ["Br", "4i", 0.3641, 0, 0.9272]], "relaxed_in": "r²SCAN+rVV10", "starting_structure": "a calculated one from the Alexandria database"}, "ground_state": {"method": "r²SCAN+rVV10", "program": "our DFT code", "energy_above_hull_meV_per_atom": 0, "magnetic_order": "none"}, "notes_on_the_results": {"notes": ["Part of Bi 6p lies far down, among the s bands, which pull its lower mark down to −10.8 eV, and can pull its centre too, which comes out at −3.55 eV, so neither is given as a value."]}, "run_times": {"this_property": ["Our DFT code, r²SCAN+rVV10 single point with density of states (10 atoms, 147 k-points, 1,176-point k-mesh for the density of states): 93 s on 16 vCPUs (Intel Xeon)."]}}